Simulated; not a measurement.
{"formula": "Cs4AsH", "space_group": "C2/c", "property": "relaxed structure and formation energy", "method": {"name": "r²SCAN+rVV10", "program": "dft"}, "notes": ["The hull is built from a list of measured and predicted phases of these elements, in the same method. Most of those were relaxed by a learned potential and then loosely by DFT, which in a few left the potential's cell as it was.", "A label such as Cs1 counts that element's sites, in the structure's order.", "The formation energy is relative to bcc Cs, grey As and H₂ molecules."], "caution": "Some of these results are doubtful; see the notes after them.", "structure": {"cell": {"a": 9.712, "b": 14.997, "c": 6.863, "beta": 107.58}, "sites": [["Cs", "8f", 0.1127, 0.1614, 0.0517], ["Cs", "8f", 0.1995, 0.4291, 0.3756], ["As", "4e", 0, 0.6391, 0.25], ["H", "4e", 0, 0.9968, 0.25]], "relaxed_in": "r²SCAN+rVV10", "before_relaxation": {"source": "a calculated one from the Alexandria database", "space_group": "C2/c", "cell": {"a": 10.608, "b": 15.817, "c": 7.871, "beta": 120.79}, "sites": [["Cs", "8f", 0.1155, 0.1717, 0.0704], ["Cs", "8f", 0.2031, 0.4453, 0.2622], ["As", "4e", 0, 0.638, 0.25], ["H", "4e", 0, 0.9924, 0.25]]}}, "values": {"formation_energy_eV_per_atom": -0.382, "energy_above_hull_meV_per_atom": 27, "cohesive_energy_eV_per_atom": 1.8, "band_gap_eV": 0.93, "gap_is_direct": false, "least_direct_gap_eV": 1.02, "density_g_per_cm3": 4.24, "volume_Å3_per_atom": 39.7, "magnetic_order": "none", "dimensions_of_bonding": 3, "is_polar": false, "nearest_neighbours_Å": {"Cs–H": 3.12, "Cs–As": 3.61}, "neighbours": {"Cs1": "2 H at 3.12 and 3.17 Å (66° apart) and 2 As at 3.61 and 3.62 Å (As–Cs–As 113°) [CsH₂As₂, with angles of 66 to 144°]", "Cs2": "2 H at 3.44 Å, 3 As (1 at 3.66, 1 at 3.80 and 1 at 4.27 Å) and 7 Cs at 3.74 to 4.12 Å", "As": "10 Cs (8 at 3.61 to 3.80 and 2 at 4.27 Å)", "H": "8 Cs (2 at 3.12, 2 at 3.17 and 4 at 3.44 Å) [HCs₈ square antiprism]"}, "lowest_mixture_of_other_formulas": [{"formula": "Cs3As", "space_group": "P6_3cm", "share_of_atoms": 0.667, "formation_energy_eV_per_atom": -0.464, "structure_is_from": "the Materials Project"}, {"formula": "CsH", "space_group": "Pm-3m", "share_of_atoms": 0.333, "formation_energy_eV_per_atom": -0.3, "structure_is_from": "the Materials Project"}], "energy_above_that_mixture_meV_per_atom": 27}, "notes_on_the_results": {"notes": ["DFT reaches this structure both by itself and after a learned potential has taken the relaxation's first steps. No distortion of lower symmetry was looked for, except any that an order of spins or orbitals brings, so the crystal may be unstable against one.", "The crystal's relaxation moved far from the starting structure.", "The CsH in the mixture lies 7 meV per atom below a measured form, which is in space group Fm-3m (COD 9008622).", "No moments survive from a start with parallel spins.", "The band gap is indirect, from a point near k = (0.37, 0, 0.13) to Γ. The least direct gap lies at Γ. Here k is in the reciprocal axes of the conventional cell.", "At its size, the gap in r²SCAN+rVV10 is typically 20 to 40% too narrow, by our tests, and can be under half the real one."], "on_the_method": {"known_error": "On compounds with a large volume per atom in our tests, it missed measured formation enthalpies by 0.06 eV per atom and volumes by 1.7% on average. Its competing phases and elements may have used any of our builds. Put on one zero, their energies agreed within 0.13 meV per atom in nine of ten, but about one magnetic run in fifty ended in another state."}}, "run_times": {"relaxation_and_ground_state": ["The learned potential PET-MAD, first guess at the structure, which DFT may not use (12 atoms): 13 s on 4 vCPUs (AMD EPYC).", "r²SCAN+rVV10 single point, 2 runs (12 atoms, 3×3×3 k-mesh, spin-polarised): 6 s each on 16 vCPUs (AMD EPYC).", "r²SCAN+rVV10 relaxation, 5 runs (12 atoms): from 4 s (24 k-points, 2 steps) to 19 s (45 k-points, 10 steps) on 16 vCPUs (AMD EPYC), summing to 44 s.", "r²SCAN+rVV10 single point with band energies, 2 runs (12 atoms, 60 k-points): 9 s (bands at 76 k-points) and 11 s (bands at 15 k-points) on 16 vCPUs.", "Together these used 21 vCPU-minutes."]}}